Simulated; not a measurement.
{"formula": "C13H16N6O", "space_group": "P-1", "property": "effective masses", "method": {"name": "r²SCAN+rVV10 without spin–orbit coupling or phonons, as the bare bands' conductivity masses, averaged over each edge's carriers at 300 K", "program": "The DFT code and BoltzTraP2 26.3.1"}, "notes": ["A carrier's mass is the harmonic mean over directions.", "The distance to the next band is the least at one k-point, among the states within 0.1 eV of the edge.", "Coordinates of k are in the reciprocal axes of the conventional cell.", "The remaining notes are on the crystal's structure and ground state.", "In a crystal of molecules, the gap in r²SCAN+rVV10 was typically 35 to 45% narrower than by G₀W₀ in our tests."], "values": {"electron_mass_mₑ": 5.5, "electron_masses_by_direction_mₑ": {"at 2° from a": 2.5, "at 2° from the normal to the ac plane": 12, "at 14° from c": 18}, "electron_density_of_states_mass_mₑ": 6.5, "effective_density_of_conduction_states_at_300_K_per_cm3": 4.2e+20, "conduction_bottom_at": "zone-boundary point k = (0.5, 0.5, 0.5)", "distance_to_the_next_conduction_band_eV": 0.0, "hole_mass_mₑ": 3.9, "hole_masses_by_direction_mₑ": {"at 18° from [1−11]": 2.0, "at 19° from b": 5.3, "at 29° from the normal to the bc plane": 10}, "hole_density_of_states_mass_mₑ": 3.8, "effective_density_of_valence_states_at_300_K_per_cm3": 1.9e+20, "valence_top_at": "Γ", "distance_to_the_next_valence_band_eV": 0.08}, "structure": {"cell": {"a": 5.71, "b": 9.93, "c": 12.116, "alpha": 65.33, "beta": 75.73, "gamma": 85.54}, "sites": [["C", "2i", 0.0007, 0.4597, 0.2446], ["C", "2i", 0.0755, 0.6859, 0.7172], ["C", "2i", 0.1399, 0.2278, 0.4267], ["C", "2i", 0.1463, 0.483, 0.3148], ["C", "2i", 0.1699, 0.9032, 0.845], ["C", "2i", 0.2271, 0.5336, 0.8732], ["C", "2i", 0.2506, 0.8936, 0.9608], ["C", "2i", 0.3213, 0.6501, 0.3767], ["C", "2i", 0.3432, 0.8067, 0.7905], ["C", "2i", 0.364, 0.8097, 0.3465], ["C", "2i", 0.4244, 0.2872, 0.6706], ["C", "2i", 0.4718, 0.8009, 0.9627], ["C", "2i", 0.4779, 0.2453, 0.1288], ["H", "2i", -0.0171, 0.8634, 0.8715], ["H", "2i", 0.0067, 0.7382, 0.0831], ["H", "2i", 0.1537, 0.7071, 0.2268], ["H", "2i", 0.1507, 0.0094, 0.5503], ["H", "2i", 0.1774, 0.0178, 0.7768], ["H", "2i", 0.2677, 0.5739, 0.4742], ["H", "2i", 0.2927, 1.0044, 0.9505], ["H", "2i", 0.318, 0.1385, 0.5638], ["H", "2i", 0.3282, 0.498, 0.9444], ["H", "2i", 0.3162, 0.8911, 0.2626], ["H", "2i", 0.3108, 0.3237, 0.6043], ["H", "2i", 0.3275, 0.8421, 0.424], ["H", "2i", 0.3348, 0.2692, 0.7655], ["H", "2i", 0.3277, 0.313, 0.1468], ["H", "2i", 0.4332, 0.8704, 0.6923], ["H", "2i", 0.4245, 0.2241, 0.9674], ["O", "2i", 0.0693, 0.8336, 0.0744], ["N", "2i", 0.0133, 0.8066, 0.6273], ["N", "2i", 0.0966, 0.4464, 0.8534], ["N", "2i", 0.2061, 0.6196, 0.2973], ["N", "2i", 0.2178, 0.3641, 0.4033], ["N", "2i", 0.2222, 0.6796, 0.7935], ["N", "2i", 0.2303, 0.1127, 0.5123]], "relaxed_in": "r²SCAN+rVV10", "starting_structure": "a measured one from the Crystallography Open Database"}, "ground_state": {"method": "r²SCAN+rVV10", "program": "dft", "energy_above_hull_meV_per_atom": 197, "magnetic_order": "none"}, "notes_on_the_results": {"on_the_method": {"known_error": "We have no test on crystals of molecules or on bands as narrow as its electrons' and holes', whose masses depend strongly on the functional, and whose real carriers often hop as small polarons."}}, "run_times": {"this_property": ["r²SCAN+rVV10 single point with band energies, 6 runs (72 atoms, 16 k-points): from 11 s (bands at 1 k-point) to 91 s (bands at 320 k-points) on 16 vCPUs, summing to 4.6 min.", "BoltzTraP2, band interpolation and Boltzmann transport (72 atoms, 6 bands, 444 irreducible k-points): 4 s on 4 vCPUs (Intel Xeon).", "Together these used 74 vCPU-minutes."]}}